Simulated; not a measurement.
{"formula": "Pt5Se4", "space_group": "P2_1/c", "property": "electron–phonon coupling and superconductivity", "method": {"name": "Harmonic phonons and their coupling to the electrons by linear response in PBEsol, without spin–orbit coupling, and then the isotropic Eliashberg equations, with an assumed μ* of 0.13, the conventional value (arXiv:cond-mat/9604124), which we take at the phonons' root mean square energy", "program": "dft", "known_error": "In our tests on 33 superconductors, which were without spin–orbit coupling, it missed the measured transition temperatures by a factor of about two on average, and 19 values of λ that are inferred from experiment by a factor of 1.4."}, "notes": ["The mesh of phonons stands for a supercell 11 Å wide. The electrons' smearing of 0.4 eV, with which the phonons were calculated, can hide a weak charge-density wave. For the sums over the Fermi surface, the phonons and their coupling were interpolated onto a much denser mesh.", "Spin–orbit coupling is left out, which may matter with Pt.", "A transition temperature of zero means that none was found down to 0.1 K.", "It's in PBEsol since the DFT code's linear response in r²SCAN, as we've set it up, could have outlasted the time that we give a run."], "structure": {"cell": {"a": 6.622, "b": 4.648, "c": 11.21, "beta": 101.6}, "sites": [["Pt", "2a", 0, 0, 0], ["Pt", "4e", 0.2232, 0.1616, 0.673], ["Pt", "4e", 0.3315, 0.6684, 0.0023], ["Se", "4e", 0.0887, 0.135, 0.3622], ["Se", "4e", 0.4861, 0.5399, 0.3559]], "relaxed_in": "r²SCAN", "starting_structure": "a measured one from the Crystallography Open Database"}, "values": {"electron_phonon_coupling_lambda": 0.23, "lambda_by_the_element_that_moves": {"Pt": 0.16, "Se": 0.08}, "three_lowest_branches_share_of_lambda_percent": 15, "most_strongly_coupled_share_of_the_zone_that_gives_half_of_lambda_percent": 44, "superconducting_temperature_K": 0.0, "superconducting_temperature_at_other_mu_star_K": {"0.10": 0, "0.16": 0}, "superconducting_temperature_anisotropic_K": 0.0, "sommerfeld_coefficient_with_phonon_enhancement_mJ_per_K2_per_mol_of_formula_units": 8.6, "states_of_both_spins_at_fermi_level_per_eV_per_atom": 0.33, "plasma_energy_eV": 3.4, "root_mean_square_fermi_speed_1e6_m_per_s": 0.49, "coupling_weighted_logarithmic_mean_phonon_energy_meV": 13, "coupling_weighted_root_mean_square_phonon_energy_meV": 17, "lambda_times_mean_square_phonon_energy_meV2": 69, "phonon_energy_below_which_half_of_lambda_lies_meV": 13, "highest_phonon_energy_meV": 31}, "ground_state": {"method": "r²SCAN", "program": "dft", "energy_above_hull_meV_per_atom": 0, "magnetic_order": "none"}, "notes_on_the_results": {"notes": ["The values aren't for the structure given, but for the one to which it relaxes again in PBEsol, where its volume is 2.2% smaller.", "With an eighth of the points on the mesh for the Fermi surface, λ comes out 2% lower. The full mesh's density of states is within 3% of the converged one. The phonons' own mesh wasn't refined. At q = (0, 0, 0.5), q = (0, 0.5, 0.5), q = (0.5, 0, 0), q = (0.5, 0, −0.5), q = (0.5, 0.5, 0) and q = (0.5, 0.5, −0.5) in the reciprocal axes of the cell that is given, where a distortion would double the primitive cell, the phonons are merely interpolated, so an instability there could be missed."]}, "run_times": {"this_property": ["PBEsol single point (18 atoms, 32 k-points): 13 s on 4 vCPUs (AMD EPYC).", "PBEsol single point (18 atoms, 288 k-points): 18 s on 16 vCPUs (AMD EPYC).", "PBEsol relaxation (18 atoms, 120 k-points, 6 steps): 20 s on 16 vCPUs (AMD EPYC).", "PBEsol DFPT electron–phonon coupling with its ground state, Boltzmann resistivity and Eliashberg equations (18 atoms, 108 k-points, 4-point q-mesh, 2,048-point fine k- and q-mesh): 1.8 h on 60 vCPUs (Intel Xeon).", "Together these used 107 vCPU-hours."]}}